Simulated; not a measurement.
{"formula": "Ag2SnTeS2", "space_group": "Imm2", "property": "thermal expansion", "method": {"name": "harmonic phonons by finite displacements in r²SCAN+rVV10", "program": "Our DFT code for the forces and phonopy 4.13 for the interpolation, with our own scripts for the force constants and sums", "known_error": "In our tests of r²SCAN, 11 of 136 crystals with a measured structure had an imaginary mode, and in 7 crystals whose lowest mode was at 20i to 73i cm⁻¹, VASP's lay within 9 cm⁻¹ of it."}, "notes": ["Wavevectors q are in the reciprocal axes of the conventional cell.", "The values leave out spin–orbit coupling.", "The remaining notes are on the crystal's structure and ground state.", "r²SCAN+rVV10 puts Cu's and Ag's filled d levels too high, so such a compound's gap is typically 0.6 to 1.1 eV too narrow, and can close."], "caution": "Some of these results are doubtful; see the notes after them.", "values": {"mean_linear_expansion_at_300_K_1e-6_per_K": null}, "structure": {"cell": {"a": 4.295, "b": 12.346, "c": 6.053}, "sites": [["Ag", "4d", 0, 0.3155, 0], ["Sn", "2a", 0, 0, 0.0825], ["Te", "2b", 0, 0.5, 0.284], ["S", "4d", 0, 0.1661, 0.286]], "relaxed_in": "r²SCAN+rVV10", "starting_structure": "a calculated one, made by putting other elements into a structure from the Materials Project or the Crystallography Open Database and relaxing it with the learned potential PET-OMat"}, "ground_state": {"method": "r²SCAN+rVV10", "program": "our DFT code", "energy_above_hull_meV_per_atom": 67, "magnetic_order": "none"}, "notes_on_the_results": {"notes": ["No expansion was calculated, since the quasi-harmonic approximation needs every phonon to be real.", "There are imaginary modes at 2 of the 12 wavevectors that were calculated. The lowest calculated mode is 10i cm⁻¹ at q = (1/2, 0, 0). It has 74% of its kinetic energy on Ag and 20% on Te. Ag moves furthest. So the crystal would probably distort at 0 K, unless zero-point motion prevents it. Heat can make such a structure stable, which harmonic phonons can't show."]}, "run_times": {"this_property": ["Our DFT code, r²SCAN+rVV10 single point (6 atoms, 384 k-points): 33 s on 4 vCPUs (AMD EPYC).", "Our DFT code, r²SCAN+rVV10 single point, 30 runs: from 13 s (6 atoms, 384 k-points) to 30 s (12 atoms, 192 k-points) on 16 vCPUs (AMD EPYC), summing to 11 min.", "Our DFT code, r²SCAN+rVV10 single point, 77 runs: from 20 s (12 atoms, 192 k-points) to 2.9 min (24 atoms, 96 k-points) on 16 vCPUs, summing to 92 min.", "Our DFT code, r²SCAN DFPT permittivity and Born charges with their ground state (6 atoms, 243 k-points, further k-points of its own for the field's response): 52 s on 16 vCPUs (AMD EPYC).", "phonopy, phonon spectrum and thermal properties from given force constants (6 atoms): 2 s on 4 vCPUs (Intel Xeon).", "phonopy, phonon density of states from given force constants (6 atoms): 3 s on 4 vCPUs (Intel Xeon).", "Together these used 28 vCPU-hours."]}}